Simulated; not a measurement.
{"formula": "Sr2CaBN3", "space_group": "P4/mmm", "property": "point defect", "of": {"defect": "Sr on Ca's site"}, "method": {"name": "r²SCAN supercell at one k-point, searched from several starting structures in PBEsol, corrected for its size, and set against HSE06's band edges", "program": "VASP 6.6.1, with our DFT code for the band edges and the permittivity, and pydefect 0.10.1 for the correction"}, "notes": ["Charges from +4 to −2 were calculated, in a supercell of 56 atoms whose images lie 10.5 Å apart. There, at one mean-value k-point, away from Γ, VASP relaxed 25 defect structures with PBEsol, and then, with r²SCAN, the best at each charge that the defect held. A relaxation stops, often at its first step in the second functional, once it is predicted to gain under 4 meV more in the first or 8 meV in the second, and that gain is counted. One that runs out of steps may have up to 50 meV left. The size correction (after Kumagai and Oba) uses a static permittivity of 24 to 124 by axis.", "An electron that might trap itself beside it wasn't sought. Only the nearest neighbours are listed, so longer bonds may be left out.", "The remaining notes are on the crystal's structure and ground state.", "The gap in r²SCAN is typically 20 to 30% too narrow, by our tests."], "caution": "Some of these results are doubtful; see the notes after them.", "structure": {"cell": {"a": 3.716, "c": 8.379}, "sites": [["Sr", "2g", 0, 0, 0.2849], ["Ca", "1c", 0.5, 0.5, 0], ["B", "1d", 0.5, 0.5, 0.5], ["N", "1a", 0, 0, 0], ["N", "2h", 0.5, 0.5, 0.3392]], "relaxed_in": "r²SCAN", "starting_structure": "a calculated one, made by putting other elements into a structure from the Materials Project or the Crystallography Open Database and relaxing it with the learned potential PET-OMat"}, "values": {"stable_charges": null, "transition_levels": null, "formation_energy_with_fermi_level_at_valence_band_top_eV": null, "formation_energy_with_fermi_level_in_mid_gap_eV": null}, "ground_state": {"method": "r²SCAN", "program": "our DFT code", "energy_above_hull_meV_per_atom": 18, "magnetic_order": "none"}, "notes_on_the_results": {"notes": ["The band edges are HSE06's, by our DFT code, 1.7 eV apart. Aligned by the mean electrostatic potential, HSE06's valence-band top lies 0.41 eV below r²SCAN's, and its conduction-band bottom 0.04 eV above r²SCAN's, whose gap is 1.25 eV with the supercell's settings. Unless it is said below, a deep level stays put while those edges move, so its depth changes by that edge's shift.", "The defect's levels aren't settled, since at a charge of +4 a run didn't finish or didn't settle.", "The study goes on without counting those runs of the defect, so none of the numbers below is settled. As the Fermi level rises through the gap, the defect's charge goes from +3 to 0. (+3/0) lies 0.12 eV above the valence-band top and 1.58 eV below the conduction-band bottom. It takes more than one electron at once (negative U), and there the charge +2 lies 0.55 eV higher and +1 lies 1.63 eV higher.", "At a charge of 0, it has 6 N at 2.70 to 2.84 Å, where Ca had 6 N at 2.63 to 2.84 Å. At a charge of +3, with one unpaired electron and 84% of the atoms' spin on two N, it has 6 N at 2.48 to 2.95 Å, where Ca had 6 N at 2.63 to 2.84 Å, and lies 0.4 Å off the site, and 2 N atoms have moved 1.2 Å off their sites, and two N have formed a bond of 1.38 Å.", "Formation energy, not settled: −0.13 eV with the Fermi level in mid-gap (−0.49 eV at the valence-band top and −0.13 eV at the conduction-band bottom), under the conditions of growth that favour the defect most, with chemical potentials, counted from the elements at 0 K, of −0.53 eV for Sr and −0.90 eV for Ca, in equilibrium with solid Ca₃BN₃ from the Materials Project and solid Sr₃BN₃ (structure by analogy). Where the energy is below zero, the defect would form until it had moved the Fermi level. These energies put the crystal 18 meV per atom above its competing phases of other formulas, which is within the functional's error, so it is taken as level with them, which narrows the chemical potentials' range or fixes them.", "At a charge of +4 at least one starting structure didn't settle, or rearranged the whole cell, and is left out. That near the valence-band top, and at so high a charge, (+3/0) may not lie in the gap at all, given the error of the correction for the cell's size. (+3/0) lies inside r²SCAN's own valence band, and is in the gap only if it really stays put while that edge moves to HSE06's."], "on_the_method": {"known_error": "This sort of defect wasn't checked systematically, but donors' levels deeper than 0.1 eV were 0.4 eV from measured ones on average, and anion vacancies' 0.6 eV; formation energies were 0.5 eV off for Schottky and Frenkel pairs, nearly all in halides, and a like calculation of neutral oxygen vacancies was 0.8 eV off."}}, "run_times": {"this_property": ["Our DFT code, r²SCAN single point (7 atoms, 72 k-points): 5 s on 4 vCPUs (AMD EPYC).", "Our DFT code, HSE06 single point with band energies (7 atoms, 128 k-points, bands at 1 k-point): 24 s on 16 vCPUs (AMD EPYC).", "Our DFT code, r²SCAN single point with band energies (7 atoms, 216 k-points, bands at 4 k-points): 5 s on 4 vCPUs (AMD EPYC).", "Our DFT code, r²SCAN DFPT Γ-point phonons, permittivity and Born charges with their ground state (7 atoms, 196 k-points, further k-points of its own for the field's response): 16 s on 16 vCPUs (AMD EPYC).", "Our DFT code, r²SCAN DFPT Γ-point phonons with their ground state (7 atoms, 768 k-points): 27 s on 16 vCPUs (AMD EPYC).", "pydefect, finite-size charge corrections, 27 runs: 2 to 4 s each on 4 vCPUs, summing to 69 s.", "Its runs, timed or not, include those on the perfect crystal, and any on an element, but not those behind its hull of competing phases."]}}